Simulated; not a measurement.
{"formula": "LaNiRh", "space_group": "P-6m2", "property": "orbital make-up of the electronic states", "method": {"name": "r²SCAN, with Löwdin's projections of the states", "program": "our DFT code", "known_error": "In our tests on 61 crystals, our DFT code and VASP agreed within 0.05 eV on a centre and 1 point on a share nine times in ten, but another choice of orbitals often changes a share by 10 to 60% of itself, and typically moves a centre by 0.1 eV, or by 0.3 for an early metal's d and 0.7 for a metal's p."}, "notes": ["Our DFT code projects the states on free atoms' orbitals, made orthogonal by Löwdin's method, and our own script averages over energy, so counts and shares are approximate.", "A shell's centre is the mean energy of the middle 80% of its filled states, over all its element's atoms, and its marks are the means around their 10% and 90% points. Its count includes its share of the bonds, so a formally empty shell has one too.", "Energies are from the Fermi level, and states are counted down to −12 eV, or −17 for La 5d. A shell may have gaps between its marks, so its centre is a mean and needn't be a level. Weight in a distant band can pull a mark far out, and the centre too.", "Densities of states are of both spins, and are converged to about 5%, except beside narrow peaks and in dips. Those at the Fermi level are averaged over about 0.1 eV, so beside a steep edge they take in its tail.", "The rest of the states lies in shells that aren't named, such as most elements' outer s, or in no orbital, as between the atoms. Most metals' empty p shells aren't projected on, so their neighbours' counts and shares take in part of that weight.", "The d shell of La is wide enough to take in part of the neighbours' states, so its weight in the filled states and at the Fermi level can be too high.", "The f shell of La is empty in the free atom, so its count is mixed in from other states, and its weight in the filled states and at the Fermi level depends much on the projection."], "structure": {"cell": {"a": 4.147, "c": 4.076}, "sites": [["La", "1a", 0, 0, 0], ["Ni", "1d", "1/3", "2/3", 0.5], ["Rh", "1f", "2/3", "1/3", 0.5]], "relaxed_in": "r²SCAN", "starting_structure": "a calculated one from the Alexandria database"}, "values": {"filled_shells": {"La 5d": {"electrons_per_atom": 2.1, "centre_eV": -2.28, "lower_mark_eV": -4.0, "upper_mark_eV": -0.8}, "La 4f": {"electrons_per_atom": 0.2, "centre_eV": -1.57, "lower_mark_eV": -3.2, "upper_mark_eV": -0.4}, "Ni 3d": {"electrons_per_atom": 8.8, "centre_eV": -1.63, "lower_mark_eV": -3.1, "upper_mark_eV": -0.5}, "Rh 4d": {"electrons_per_atom": 8.4, "centre_eV": -2.27, "lower_mark_eV": -3.6, "upper_mark_eV": -0.5}}, "states_at_the_fermi_level_per_eV_per_atom": 0.2, "mean_states_per_eV_per_atom_in_ranges_from_the_fermi_level": {"−1.5 to 0 eV": 1.86, "−0.3 to 0 eV": 0.65, "0 to 0.3 eV": 0.12, "0 to 1.5 eV": 0.6}, "shares_at_the_fermi_level_percent": {"Rh 4d": 30, "Ni 3d": 24, "La 5d": 13, "La 4f": 4, "the rest": 29}, "states_at_the_fermi_level_per_eV_per_atom_of_its_element": {"La 5d": 0.081, "La 4f": 0.023, "Ni 3d": 0.15, "Rh 4d": 0.18}}, "ground_state": {"method": "r²SCAN", "program": "our DFT code", "energy_above_hull_meV_per_atom": 68, "magnetic_order": "none"}, "notes_on_the_results": {"notes": ["Within 1.5 eV of the Fermi level the density of states, per eV and atom and averaged over about 0.1 eV, is highest (3.05) at −1.45 eV. It stays above half of that from −1.83 to −1.23 eV, which reaches beyond those 1.5 eV. Within 1.5 eV of the Fermi level it is lowest (0.086) at +0.25 eV.", "The remaining notes are on the crystal's structure and ground state.", "Another structure of this formula, one from Alexandria in space group Imma, lies 42 meV per atom below the crystal."]}, "run_times": {"this_property": ["Our DFT code, r²SCAN single point with density of states (3 atoms, 900 k-points, 5,184-point k-mesh for the density of states): 38 s on 4 vCPUs (Intel Xeon)."]}}